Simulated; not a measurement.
{"formula": "La5Mg4Ga4", "space_group": "I4/m", "property": "Bader charges", "method": {"name": "r²SCAN, with Bader's analysis of the density", "program": "our DFT code", "known_error": "In our tests on over 100 crystals, our DFT code's and VASP's mean charges of an element differed by 0.01 e in the median, and by about 0.3 e at most, in perchlorates, where our DFT code's match a calculation with all the electrons."}, "notes": ["Sites are numbered by element in the order of the structure's list, and are given only where an element's atoms differ by 0.05 e or more.", "A Bader charge is not an oxidation state: in a salt it's usually smaller, and in an alloy it also counts how the atoms share the space.", "Our own script averages the atoms' charges, and gives any maximum of the density on a bond between two like atoms of a non-metal or metalloid to those atoms.", "Electrons between the atoms, as in an electride, count as an atom's unless the density has a maximum there."], "caution": "The crystal's structure or ground state is in some doubt; see the notes after the results.", "structure": {"cell": {"a": 12.301, "c": 4.581}, "sites": [["La", "2a", 0, 0, 0], ["La", "8h", 0.2951, 0.3668, 0], ["Mg", "8h", 0.1042, 0.578, 0], ["Ga", "8h", 0.0551, 0.2584, 0]], "relaxed_in": "r²SCAN", "starting_structure": "a calculated one from the Alexandria database"}, "values": {"mean_charges_e": {"La": 1.04, "Mg": 1.17, "Ga": -2.47}, "charges_of_unlike_sites_e": {"La1": 0.71, "La2": 1.12}, "mean_basin_volumes_Å3": {"La": 28.4, "Mg": 10.7, "Ga": 40.5}}, "ground_state": {"method": "r²SCAN", "program": "our DFT code", "energy_above_hull_meV_per_atom": 49, "magnetic_order": "ferromagnetic"}, "notes_on_the_results": {"notes": ["The remaining notes are on the crystal's structure and ground state.", "DFT often gives a metal weak moments that the real one lacks, so this one's may not be real."]}, "run_times": {"this_property": ["Our DFT code, r²SCAN single point with Bader charges, 2 runs (13 atoms, 320 k-points, spin-polarised): 57 to 59 s each on 16 vCPUs (AMD EPYC)."]}}